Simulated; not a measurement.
{"formula": "Li7TaO6", "space_group": "R3", "property": "point defect", "of": {"defect": "interstitial H"}, "method": {"name": "HSE06 supercell at one k-point, with the atoms held where r²SCAN left them after a search in PBEsol, and corrected for its size", "program": "VASP 6.6.1, with our DFT code for the band gap and the permittivities, and pydefect 0.10.1 for the correction", "known_error": "Hydrogen's levels were 0.09 eV from measured ones on average in eight semiconductors, though in wide gaps it came out deep where a shallow state is also seen."}, "notes": ["Charges from +1 to −1 were calculated, in a supercell of 84 atoms whose images lie 9.7 Å apart. There, at one mean-value k-point, away from Γ, VASP relaxed twelve defect structures with PBEsol, and then, with r²SCAN, the best at each charge that the defect held. A relaxation stops, often at its first step in the second functional, once it is predicted to gain under 4 meV more in the first or 8 meV in the second, and that gain is counted. One that runs out of steps may have up to 50 meV left. The size correction (after Kumagai and Oba) uses a static permittivity of 11.4 to 14.2 by axis.", "Only its likeliest places were calculated, so a lower one may have been missed. Only the nearest neighbours are listed, so longer bonds may be left out.", "In such a compound of Ta, HSE06's gap may be too wide as well as too narrow, and the levels' depths err with it.", "The remaining notes are on the crystal's structure and ground state.", "In a wide-gap oxide of Ti, V, Nb, Ta, Mo or W, the gap in r²SCAN is typically 0 to 15% below the measured edge of absorption, by our tests."], "values": {"host_band_gap_eV": 6.1, "stable_charges": [1, -1], "transition_levels": [{"charges": "+1/-1", "above_valence_band_eV": 4.37, "below_conduction_band_eV": 1.73}]}, "structure": {"cell": {"a": 5.516, "c": 14.574}, "sites": [["Li", "3a", 0, 0, 0], ["Li", "9b", 0.0059, 0.3893, 0.4619], ["Li", "9b", 0.0163, 0.7291, 0.564], ["Ta", "3a", 0, 0, 0.3475], ["O", "9b", 0.0487, 0.6766, 0.0949], ["O", "9b", 0.0555, 0.3539, 0.932]], "relaxed_in": "r²SCAN", "starting_structure": "a calculated one from the Materials Project"}, "ground_state": {"method": "r²SCAN", "program": "our DFT code", "energy_above_hull_meV_per_atom": 35, "magnetic_order": "none"}, "notes_on_the_results": {"notes": ["VASP then ran HSE06 on three of the defect's structures and on the perfect cell, with the atoms held. Those are the states that were stable in r²SCAN or might become so, and the hybrid hasn't tested any other charge. The valence-band top is the perfect cell's highest level, moved by r²SCAN's step from its k-point to the true top, and the gap of 6.1 eV is HSE06's by our DFT code. These values leave out spin–orbit coupling, which narrows the ground state's gap by 0.05 eV.", "As the Fermi level rises through the gap, the defect's charge goes from +1 to −1. (+1/−1) lies 4.37 eV above the valence-band top and 1.73 eV below the conduction-band bottom. It takes more than one electron at once (negative U), and there the charge 0 lies 0.79 eV higher.", "Counting from the valence-band top, the study from r²SCAN's energies, in the same gap, has (+1/−1) at 4.31 eV.", "At a charge of +1, it has 1 O at 0.98 Å, and 2 Li atoms have moved 1.9 Å away from it. At a charge of −1, it has 6 Li at 1.72 to 1.96 Å."]}, "run_times": {"this_property": ["Our DFT code, HSE06 single point with band energies (14 atoms, 50 k-points, bands at 4 k-points): 29 s on 16 vCPUs (AMD EPYC).", "Our DFT code, r²SCAN single point with band energies (14 atoms, 196 k-points, bands at 4 k-points): 10 s on 4 vCPUs (AMD EPYC).", "Our DFT code, r²SCAN DFPT Γ-point phonons, permittivity and Born charges with their ground state (14 atoms, 4×4×4 k-mesh, further k-points of its own for the field's response): 13 s on 16 vCPUs (AMD EPYC).", "pydefect, finite-size charge corrections, 14 runs: 2 s each on 4 vCPUs, summing to 28 s.", "Its runs, timed or not, include those on the perfect crystal, and the semilocal search for the defect's structures."]}}